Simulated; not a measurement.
{"formula": "Sr4Sn2Se9", "space_group": "Pbam", "property": "effective masses", "method": {"name": "r²SCAN+rVV10 without spin–orbit coupling or phonons, as the bare bands' conductivity masses, averaged over each edge's carriers at 300 K", "program": "The DFT code and BoltzTraP2 26.3.1", "known_error": "In our tests against HSE06 with spin–orbit coupling, r²SCAN's mean masses were 8% off for the electrons of 12 semiconductors and 13% off for the holes of nine, which were mostly too light."}, "notes": ["A carrier's mass is the harmonic mean over directions.", "The distance to the next band is the least at one k-point, among the states within 0.1 eV of the edge.", "Spin–orbit coupling on its heavy atoms can change the masses markedly.", "Coordinates of k are in the reciprocal axes of the conventional cell."], "caution": "The crystal's structure or ground state is in some doubt; see the notes after the results.", "structure": {"cell": {"a": 12.022, "b": 16.105, "c": 8.594}, "sites": [["Sr", "8i", 0.1133, 0.3273, 0.2477], ["Sr", "8i", 0.2451, 0.5729, 0.2514], ["Sn", "4g", 0.0873, 0.8234, 0], ["Sn", "4h", 0.049, 0.8941, 0.5], ["Se", "4e", 0, 0, 0.273], ["Se", "4g", 0.0399, 0.5692, 0], ["Se", "4g", 0.125, 0.1799, 0], ["Se", "4g", 0.2403, 0.9313, 0], ["Se", "4h", 0.0364, 0.5705, 0.5], ["Se", "4h", 0.1344, 0.1863, 0.5], ["Se", "4h", 0.2447, 0.4269, 0.5], ["Se", "8i", 0.1285, 0.7522, 0.2583]], "relaxed_in": "r²SCAN+rVV10", "starting_structure": "a measured one from the Crystallography Open Database"}, "values": {"electron_mass_mₑ": 0.6, "electron_masses_by_direction_mₑ": {"along c": 0.37, "along a": 0.52, "along b": 2.5}, "electron_density_of_states_mass_mₑ": 0.99, "effective_density_of_conduction_states_at_300_K_per_cm3": 2.5e+19, "conduction_bottom_at": "near k = (0, 0.21, 0)", "distance_to_the_next_conduction_band_eV": 0.0, "hole_mass_mₑ": 2.7, "hole_masses_by_direction_mₑ": {"along c": 1.1, "along b": 12, "along a": 14}, "hole_density_of_states_mass_mₑ": 3.5, "effective_density_of_valence_states_at_300_K_per_cm3": 1.7e+20, "valence_top_at": "near k = (0, 0.21, 0)", "distance_to_the_next_valence_band_eV": 0.0}, "ground_state": {"method": "r²SCAN+rVV10", "program": "dft", "energy_above_hull_meV_per_atom": 4, "magnetic_order": "none"}, "notes_on_the_results": {"notes": ["The remaining notes are on the crystal's structure and ground state.", "At its size, the gap in r²SCAN+rVV10 is typically 20 to 40% too narrow, by our tests, and can be under half the real one."]}, "run_times": {"this_property": ["r²SCAN+rVV10 single point with band energies, 7 runs (60 atoms, 8 k-points): from 23 s (bands at 12 k-points) to 30 min (bands at 320 k-points) on 16 vCPUs, summing to 76 min.", "BoltzTraP2, band interpolation and Boltzmann transport (60 atoms, 12 bands, 397 irreducible k-points): 3 s on 4 vCPUs (AMD EPYC).", "Together these used 20 vCPU-hours."]}}